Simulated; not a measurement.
{"material": "amorphous Ta₂O₅", "defect": "Se in place of O", "method": "These results are calculated by density functional theory, in the hybrid HSE06 unless a key names another functional. The film is modelled by 6 periodic cells, with no surface, which were chosen from 8 for a low energy and a wide gap. First the learned potential PET-MAD-S 1.6 quenched them from the melt at about 70 K/ps, with springs to keep hot anions from pairing. r²SCAN then aged each by keeping whichever of over 100 local disturbances lowered it, and r²SCAN+rVV10 relaxed it to zero stress. Plain r²SCAN then relaxed its atoms once more. Each site is a random O atom of a cell. The film only relaxes about the defect, and isn't melted or annealed with it, so an impurity that was there during growth may be bonded otherwise. Our plane-wave PAW DFT code relaxed each charge at fixed volume and spin, first in r²SCAN (500 eV) from distorted starts and from the neighbouring charges' structures, and then in HSE06 (450 eV) from the best of those, at Γ. Spin–orbit coupling and zero-point motion are left out. Charged cells have Kumagai and Oba's correction, and vertical levels that of Gake et al., both in our own code, with the film's dielectric constants from perturbation theory in r²SCAN, at Γ in one to three of its cells.", "known_error": "In our tests, mostly on vacancies, H and main-group guests in oxides and nitrides, a site's thermodynamic level in HSE06 moved by 0.05 eV in VASP at the same structures (root mean square), by 0.2 in a cell four times as large, and by 0.2 with 60% more starts, which moved a mean of six sites by 0.1. Most hardly moved, and a few by 1 eV or more. Those starts moved HSE06's vertical levels by 0.4 eV, and formation energies in both HSE06 and r²SCAN by 0.2, apart from two sites in Si₃N₄. Where we compared them, HSE06's gaps of such cells lay from about 1.5 eV under measured ones (SiO₂ and AlN) to about 1 over (Nb₂O₅), so whether a level near an edge is in a real film's gap isn't settled.", "check_against_measurements": "In HSE06, eleven vertical levels in amorphous oxides were 0.9 eV from measured absorption, photoemission and detrapping energies (root mean square), which misses our bar of 0.6, though an absorption also has the attraction that these leave out. The error in a change was 1.2 eV, against 2.1 for predicting none. HSE06's thermodynamic levels in two silicate glasses failed against redox potentials in melts: under 80% of pairs were in order, and changes were worse than predicting none. A melt compensates each charge and these cells don't, and the errors follow the defect's charge, by about 1 eV for each unit.", "definitions": "A level is the Fermi level at which two relaxed charges are equal in energy, whatever barrier lies between them. A vertical level keeps the atoms of its first charge, and has no attraction between electron and hole. Each method's edges are its own highest filled and lowest empty levels of the same cell with nothing added. They can be tail states, and they and the film's own traps can lie on the miscoordinated atoms that a fast quench leaves. U is the level at which a charge gains an electron less that at which it loses one. It is given only at sites where every carrier is on or beside the defect, so its mean needn't be the difference of the mean levels. A carrier counts as spread if under about half of it lies in a sphere of 15 atoms' volume. So small a cell can't hold a shallow, hydrogen-like state. A state with no unpaired electron is spin-restricted. Each method has its own state of each charge, which is the lowest that it found, except that one with a spread carrier has to be 0.7 eV lower to count, and one with a carrier trapped elsewhere 0.5 eV. Charges that weren't tried can be lower, as the film itself can trap further carriers. A bond is any contact within 0.45 Å of the covalent radii's sum that no third atom bridges at over 80°. Formation energies have the Fermi level at the method's own valence edge, and exchange atoms with trigonal Se and O₂ molecules. They leave out what the glass itself gained, where undoing the defect shows a gain.", "charges_tried": ["+2", "+1", "0", "−1"], "sites": 6, "levels": [{"charges": "+2/+1", "above_valence_edge_in_hse06_ev": {"mean": 3.17, "standard_deviation": 0.66, "sites": 6}, "below_conduction_edge_in_hse06_ev": {"mean": 1.72, "standard_deviation": 0.66, "sites": 6}, "above_valence_edge_by_site_in_hse06_ev": [3.48, 2.95, 2.47, 3.01, 4.34, 2.76], "above_valence_edge_in_r2scan_ev": {"mean": 2.3, "standard_deviation": 0.61, "sites": 6}}, {"charges": "+1/0", "above_valence_edge_in_hse06_ev": {"mean": 2.29, "standard_deviation": 0.41, "sites": 6}, "below_conduction_edge_in_hse06_ev": {"mean": 2.6, "standard_deviation": 0.33, "sites": 6}, "above_valence_edge_by_site_in_hse06_ev": [2.51, 2.1, 1.64, 2.84, 2.39, 2.22], "above_valence_edge_in_r2scan_ev": {"mean": 1.56, "standard_deviation": 0.38, "sites": 6}}, {"charges": "0/−1", "above_valence_edge_in_hse06_ev": {"mean": 4.59, "standard_deviation": 0.18, "sites": 6}, "below_conduction_edge_in_hse06_ev": {"mean": 0.3, "standard_deviation": 0.18, "sites": 6}, "above_valence_edge_by_site_in_hse06_ev": [4.68, 4.45, 4.35, 4.52, 4.71, 4.81], "above_valence_edge_where_all_carriers_are_on_or_beside_the_defect_in_hse06_ev": {"mean": 4.61, "standard_deviation": 0.18, "sites": 5}, "above_valence_edge_in_r2scan_ev": {"mean": 3.7, "standard_deviation": 0.13, "sites": 6}, "notes_on_hse06": ["At 5 of the 6 sites the spin changes on the atoms beside the Se, and hardly on the Se itself.", "At 1 of the 6 sites a carrier lies mainly on the film's atoms beyond the defect's first neighbours at charge −1, in a trap that the film has anyway or that the defect made."]}, {"charges": "+2/0", "above_valence_edge_in_hse06_ev": {"mean": 2.73, "standard_deviation": 0.46, "sites": 6}, "below_conduction_edge_in_hse06_ev": {"mean": 2.16, "standard_deviation": 0.43, "sites": 6}, "above_valence_edge_by_site_in_hse06_ev": [3.0, 2.52, 2.06, 2.93, 3.37, 2.49], "above_valence_edge_in_r2scan_ev": {"mean": 1.93, "standard_deviation": 0.42, "sites": 6}}], "vertical_levels": [{"from_charge": "+2", "to_charge": "+1", "above_valence_edge_in_hse06_ev": {"mean": 4.56, "sites": 1}, "below_conduction_edge_in_hse06_ev": {"mean": 0.32, "sites": 1}, "above_valence_edge_by_site_in_hse06_ev": [null, null, null, null, null, 4.56], "notes_on_hse06": ["At 5 of the 6 sites there is no value, as a carrier lay away from the defect, the orbital nearest the gap wasn't the defect's, the changed state wasn't found on it, or a calculation failed. The mean leaves such sites out."]}, {"from_charge": "+1", "to_charge": "+2", "above_valence_edge_in_hse06_ev": {"mean": 0.75, "standard_deviation": 0.64, "sites": 5}, "below_conduction_edge_in_hse06_ev": {"mean": 4.14, "standard_deviation": 0.62, "sites": 5}, "above_valence_edge_by_site_in_hse06_ev": [0.88, 0.2, 0.2, 0.71, 1.75, null], "notes_on_hse06": ["At 1 of the 6 sites there is no value, as a carrier lay away from the defect, the orbital nearest the gap wasn't the defect's, the changed state wasn't found on it, or a calculation failed. The mean leaves such sites out."]}, {"from_charge": "+1", "to_charge": "0", "above_valence_edge_in_hse06_ev": {"mean": 3.6, "standard_deviation": 0.51, "sites": 6}, "below_conduction_edge_in_hse06_ev": {"mean": 1.29, "standard_deviation": 0.46, "sites": 6}, "above_valence_edge_by_site_in_hse06_ev": [3.88, 3.12, 2.93, 4.07, 4.16, 3.42]}, {"from_charge": "0", "to_charge": "+1", "above_valence_edge_in_hse06_ev": {"mean": 1.0, "standard_deviation": 0.26, "sites": 6}, "below_conduction_edge_in_hse06_ev": {"mean": 3.89, "standard_deviation": 0.21, "sites": 6}, "above_valence_edge_by_site_in_hse06_ev": [0.94, 1.08, 0.52, 1.2, 1.22, 1.04]}, {"from_charge": "−1", "to_charge": "0", "above_valence_edge_in_hse06_ev": {"mean": 3.58, "standard_deviation": 0.3, "sites": 5}, "below_conduction_edge_in_hse06_ev": {"mean": 1.31, "standard_deviation": 0.29, "sites": 5}, "above_valence_edge_by_site_in_hse06_ev": [3.21, null, 3.39, 3.56, 3.96, 3.79], "notes_on_hse06": ["At 1 of the 6 sites there is no value, as a carrier lay away from the defect, the orbital nearest the gap wasn't the defect's, the changed state wasn't found on it, or a calculation failed. The mean leaves such sites out."]}], "u_by_charge_in_hse06_ev": {"+1": {"mean": -0.88, "standard_deviation": 0.6, "sites": 6}, "0": {"mean": 2.29, "standard_deviation": 0.41, "sites": 5}}, "states_in_hse06": [{"charge": "+2", "sites_by_where_its_carriers_lie": {"on or beside the defect": 6}, "sites_where_it_is_the_lowest_of_the_charges_tried_somewhere_in_the_gap": 6, "sites_by_unpaired_electrons": {"0": 6}, "sites_with_a_new_bond_between_anions": {"O–Se": 6}, "bonds_of_the_added_Se": {"Ta": {"mean_number": 2.0, "mean_length_angstrom": 2.8}, "O": {"mean_number": 1.2, "mean_length_angstrom": 1.91}}, "formation_energy_in_r2scan_ev": {"mean": 0.6, "standard_deviation": 0.95, "sites": 6}}, {"charge": "+1", "sites_by_where_its_carriers_lie": {"on or beside the defect": 6}, "sites_where_it_is_the_lowest_of_the_charges_tried_somewhere_in_the_gap": 0, "sites_by_unpaired_electrons": {"1": 6}, "sites_by_element_with_most_spin": {"Se": 6}, "spin_on_the_added_Se_where_the_state_has_unpaired_electrons": {"mean": 0.7, "standard_deviation": 0.12, "sites": 6}, "bonds_of_the_added_Se": {"Ta": {"mean_number": 2.3, "mean_length_angstrom": 2.67}}, "formation_energy_in_r2scan_ev": {"mean": 2.9, "standard_deviation": 0.85, "sites": 6}}, {"charge": "0", "sites_where_it_is_the_lowest_of_the_charges_tried_somewhere_in_the_gap": 6, "sites_by_unpaired_electrons": {"0": 6}, "bonds_of_the_added_Se": {"Ta": {"mean_number": 2.8, "mean_length_angstrom": 2.61}}, "formation_energy_in_r2scan_ev": {"mean": 4.46, "standard_deviation": 0.65, "sites": 6}}, {"charge": "−1", "sites_by_where_its_carriers_lie": {"on or beside the defect": 5, "some trapped elsewhere in the film": 1}, "sites_where_it_is_the_lowest_of_the_charges_tried_somewhere_in_the_gap": 6, "sites_by_unpaired_electrons": {"1": 6}, "sites_by_element_with_most_spin": {"Ta": 6}, "the_guests_spin_and_bonds_are_of": "the 5 of these sites with no carrier elsewhere", "spin_on_the_added_Se_where_the_state_has_unpaired_electrons": {"mean": 0.04, "standard_deviation": 0.02, "sites": 5}, "bonds_of_the_added_Se": {"Ta": {"mean_number": 2.8, "mean_length_angstrom": 2.61}}, "formation_energy_in_r2scan_ev": {"mean": 8.16, "standard_deviation": 0.57, "sites": 6}}], "film": {"cells": 6, "atoms_in_a_cell": {"O": 75, "Ta": 30}, "atoms_of_all_its_cells_by_number_of_bonds_in_r2scan": {"O": {"2": 305, "3": 144, "4": 1}, "Ta": {"4": 2, "5": 50, "6": 109, "7": 18, "8": 1}}, "density_in_r2scan_rvv10_g_per_cm3": 7.66, "static_dielectric_constant_in_r2scan": 22.49, "electronic_dielectric_constant_in_r2scan": 4.44, "gap_in_hse06_ev": 4.88, "gap_in_r2scan_ev": 3.78, "cells_found_to_trap_one_hole_stably_with_nothing_added_in_hse06": "6 of 6", "level_of_that_hole_above_valence_edge_in_hse06_ev": {"mean": 1.01, "standard_deviation": 0.08, "sites": 6}, "cells_found_to_trap_one_electron_stably_with_nothing_added_in_hse06": "6 of 6", "level_of_that_electron_above_valence_edge_in_hse06_ev": {"mean": 4.6, "standard_deviation": 0.14, "sites": 6}}, "run_times": ["a batch of r²SCAN relaxations in our DFT code, 125 runs (105 atoms): 13 to 578 s each on 16 vCPUs (AMD EPYC, Intel Xeon).", "a batch of HSE06 relaxations in our DFT code, 41 runs (2 to 105 atoms): 22 to 1,193 s each on 16 vCPUs (AMD EPYC).", "a batch of HSE06 single points in our DFT code, 6 runs (105 atoms): 215 to 359 s each on 16 vCPUs (AMD EPYC)."]}